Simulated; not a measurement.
{"formula": "BaZnV2O7", "space_group": "P2_1/c", "property": "spin–orbit splittings at the band edges", "method": {"name": "r²SCAN with spin–orbit coupling", "program": "dft", "known_error": "In our tests on 11 semiconductors with no atom heavier than tellurium, r²SCAN's split-off energies were typically 5% under the measured ones (in Carrier and Wei, arXiv:cond-mat/0403409), while its gaps are usually too narrow, and its spin splittings have had only one test against measurement (Sakano et al., arXiv:1205.3005)."}, "notes": ["The bands, and so the gap, were made self-consistent with spin–orbit coupling, with no atom moved.", "The crystal has an inversion, which with time reversal keeps every level twofold, so no band's spins are split.", "Coordinates of k are in the reciprocal axes of the conventional cell.", "The remaining notes are on the crystal's structure and ground state.", "A crystal with this formula and space group has been made, but this one began from another, predicted structure, and needn't have the same arrangement of atoms.", "In our tests on thirteen oxides of pentavalent V, the gap in r²SCAN was from 13% narrower than the measured one to 30% wider, and more often wider."], "caution": "The crystal's structure or ground state is in some doubt; see the notes after the results.", "structure": {"cell": {"a": 5.561, "b": 15.182, "c": 8.763, "beta": 122.33}, "sites": [["Ba", "4e", 0.0689, 0.2161, 0.353], ["Zn", "4e", 0.0729, 0.5494, 0.867], ["V", "4e", 0.4161, 0.0632, 0.2135], ["V", "4e", 0.4165, 0.6323, 0.6668], ["O", "4e", 0.2185, 0.142, 0.71], ["O", "4e", 0.2397, 0.0531, 0.3217], ["O", "4e", 0.2221, 0.5534, 0.131], ["O", "4e", 0.2695, 0.7155, 0.5233], ["O", "4e", 0.3496, 0.1617, 0.1204], ["O", "4e", 0.3121, 0.5267, 0.5582], ["O", "4e", 0.2975, 0.6369, 0.8079]], "relaxed_in": "r²SCAN", "starting_structure": "a calculated one from the Alexandria database"}, "values": {"r²SCAN_gap_without_the_coupling_eV": 3.52, "r²SCAN_gap_with_the_coupling_eV": 3.52, "valence_top_at": "Γ", "conduction_bottom_at": "near k = (0, 0.38, 0)", "valence_spin_splitting_meV": 0, "valence_spin_splitting_coefficient_α_eV_Å": 0, "conduction_spin_splitting_meV": 0, "conduction_spin_splitting_coefficient_α_eV_Å": 0}, "ground_state": {"method": "r²SCAN", "program": "dft", "energy_above_hull_meV_per_atom": 0, "magnetic_order": "none"}, "notes_on_the_results": {"notes": ["Without the coupling, neither edge is a threefold level that lies clear of the other bands, so no split-off energy is given.", "The remaining notes are on the crystal's structure and ground state.", "The crystal's relaxation moved far from the starting structure.", "Learned potentials relaxed some other structures of this formula and put them higher, and DFT didn't calculate them, so one may still be lower."]}, "run_times": {"this_property": ["r²SCAN+SOC single point with band energies (44 atoms, 18 k-points, with a search for the band edges over many further k-points): 74 s on 16 vCPUs (Intel Xeon)."]}}